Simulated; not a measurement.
{"guest": "Ge", "face": "γ-TiAl(110)", "about": "Ge in place of Ti, from the face inwards. That bears on whether it gathers at the face of a growing film of TiAl, or is buried in it. The face was cut from the crystal with a = 2.81, c = 4.06 Å, with Al outermost. Its indices are those of the usual four-atom cell, whose a is √2 times that one. In r²SCAN+rVV10 a thinner clean slab has a lower magnetic state, which isn't used.", "method": "Plane-wave PAW DFT in VASP 6.6.1, with its usual datasets at 450 eV. rev-vdW-DF2 made the structures, from the proposals of the learned potential PET-MAD. RPBE, BEEF-vdW and r²SCAN+rVV10 are single points on those, with all lengths scaled to each one's own lattice. The face is an ideal one, in a small cell with no other defect, and energies are electronic unless they say otherwise. The slab is Al30Ti24, 11.2 Å thick with its lowest 18 atoms held, in a cell of 0.68 nm² by 24.7 Å. Its k-mesh is 3×3 for structures and 4×4 shifted for energies, which are extrapolated from a Gaussian smearing of 0.2 eV, and have a dipole correction. The slab's runs have no spin, and each state was tested for a magnet from one start in rev-vdW-DF2. Against rev-vdW-DF2's, lengths are +1.2% in RPBE, +0.4% in BEEF-vdW, +0.0% in r²SCAN+rVV10. The guest is counted from solid Ge, and the atom that it replaces from solid Ti, which needn't be in equilibrium with this compound.", "search": "One Ti atom was replaced in each of 2 of its planes. At each site, PET-MAD relaxed 32 starts up to 1.5 Å off the site, and DFT the lowest one or two that stayed within 2.4 Å of it and left the other atoms on theirs. Any structure in which whole planes of the film had slid was set aside, even if lower, since these values are for the unfaulted film. The guest may be lower between the atoms, on top of the face, or where a neighbour has filled the site, none of which is sought here, and nor is any barrier.", "known_errors": ["Our check against measurements, mostly quoted ones, had only lone atoms in pure metals, with no halogen and only two on a lattice site. It added the interstitials' zero-point energies. For the deepest H's energy against the enthalpy of solution in the bulk, in 14 cases (H), rev-vdW-DF2 was off by a mean 0.11 eV (24% of their mean size), and by 21% in the changes between them, which met our mark. The first figure is 42% in RPBE, 52% in BEEF-vdW and 23% in r²SCAN+rVV10. For the face's state against the deepest, beside the enthalpy of segregation, in 15 cases (C, S, Si and H), rev-vdW-DF2 was off by a mean 0.29 eV (23% of their mean size), and by 56% in the changes between them, which missed our mark. The first figure is 25% in RPBE, 25% in BEEF-vdW and 30% in r²SCAN+rVV10. Those on a lattice site were off by 0.70 eV (50%) and 0.75 eV (79%), against measurements that we had marked beforehand as weak.", "In random samples, the differences between a case's states and tops moved by a mean 0.01 eV (1% of their mean size) and at most 0.10 eV, in 174 cases, with two more k-points each way in rev-vdW-DF2. Lone atoms' formation energies then moved by a mean 0.01 eV (1% of their mean size) and at most 0.14 eV, in 171 cases. The Bader charges' grid wasn't tested.", "Our DFT code, a second code with its own datasets, differed on the energies between states and tops by a mean 0.02 eV (1% of their mean size) and at most 0.14 eV, in 122 cases, and in r²SCAN+rVV10 by a mean 0.02 eV (1% of their mean size) and at most 0.15 eV, in 122 cases. It didn't repeat the formation energies.", "On lattice sites, a larger slab moved those differences in rev-vdW-DF2 by a mean 0.11 eV (13% of their mean size) and at most 0.53 eV, in 18 cases, and the formation energies by a mean 0.09 eV (5% of their mean size) and at most 0.59 eV, in 20 cases.", "Between the atoms, a larger slab moved those differences in rev-vdW-DF2 by a mean 0.08 eV (4% of their mean size) and at most 0.37 eV, in 9 cases, and the formation energies by a mean 0.05 eV (4% of their mean size) and at most 0.20 eV, in 9 cases.", "With three times the starts, on the same potential, 1 of 119 states and 1 of 15 tops were new or over 0.05 eV lower."], "sites": [{"site_under_the_outermost_atoms_Å": 1.3, "the_guest_lies": "in the site", "formation_energy_eV": {"rev-vdW-DF2": -0.24, "RPBE": -0.15, "BEEF-vdW": -0.13, "r²SCAN+rVV10": -0.11, "range": "0.13 eV, 83% of their mean size", "signs": "agree"}, "energy_over_that_at_4.2_Å_eV": {"rev-vdW-DF2": -0.35, "RPBE": -0.31, "BEEF-vdW": -0.36, "r²SCAN+rVV10": -0.29, "range": "0.07 eV, 21% of their mean size", "signs": "agree"}, "in_rev-vdW-DF2": {"move_off_the_site_Å": 0.35, "height_over_the_clean_face's_outermost_atoms_Å": -0.97, "nearest_neighbours_Å": {"Ti": [2.69, 2.69, 3.03], "Al": [2.73, 2.73, 2.76, 2.76, 3.06, 3.06, 3.06, 3.06]}, "bader_charge_e": -1.29, "largest_move_of_a_film_atom_Å": 0.16, "it_and_its_neighbours_Å": "Ge 0.00 0.00 -0.97; Ti -0.88 2.51 -1.36; Ti 0.88 -2.51 -1.36; Al -2.48 0.56 0.03; Al 2.49 -0.56 0.03; Al -1.60 -2.02 0.01; Al 1.60 2.02 0.01; Ti 0.00 0.00 -4.00; Al -2.40 0.65 -2.75; Al 2.40 -0.65 -2.75; Al -1.49 -2.01 -2.74; Al 1.49 2.01 -2.74"}}, {"site_under_the_outermost_atoms_Å": 4.2, "the_guest_lies": "in the site", "formation_energy_eV": {"rev-vdW-DF2": 0.11, "RPBE": 0.16, "BEEF-vdW": 0.23, "r²SCAN+rVV10": 0.17, "range": "0.12 eV, 72% of their mean size", "signs": "agree"}, "in_rev-vdW-DF2": {"move_off_the_site_Å": 0.0, "height_over_the_clean_face's_outermost_atoms_Å": -4.16, "nearest_neighbours_Å": {"Ti": [2.63, 2.65, 2.68, 2.68], "Al": [2.87, 2.87, 2.87, 2.87, 2.9, 2.9, 2.9, 2.9]}, "bader_charge_e": -1.22, "largest_move_of_a_film_atom_Å": 0.2, "it_and_its_neighbours_Å": "Ge 0.00 0.00 -4.16; Ti 0.00 0.00 -6.79; Ti 0.00 0.00 -1.51; Ti 0.90 -2.52 -4.16; Ti -0.90 2.52 -4.16; Al 2.42 -0.65 -5.56; Al -2.42 0.65 -5.56; Al -1.50 -2.02 -5.55; Al 1.50 2.02 -5.55; Al 2.43 -0.65 -2.73; Al -2.43 0.65 -2.73; Al 1.50 2.03 -2.74; Al -1.50 -2.03 -2.74"}}], "run_times": ["rev-vdW-DF2 single points on a crystal at several volumes in VASP, 3 runs (2 atoms): 267 to 756 s each on 16 vCPUs (AMD EPYC, Intel Xeon).", "RPBE single points on a crystal at several volumes in VASP, 3 runs (2 atoms): 40 to 63 s each on 16 vCPUs (AMD EPYC).", "BEEF-vdW single points on a crystal at several volumes in VASP, 3 runs (2 atoms): 256 to 542 s each on 16 vCPUs (AMD EPYC, Intel Xeon).", "r²SCAN+rVV10 single points on a crystal at several volumes in VASP, 3 runs (2 atoms): 143 to 207 s each on 16 vCPUs (AMD EPYC).", "a search with the learned potential PET-MAD, 3 runs (54 atoms): 42 to 56 s each on 16 vCPUs (AMD EPYC).", "rev-vdW-DF2 relaxation of a slab in VASP, with the learned potential PET-MAD choosing the steps, 4 runs (54 atoms): 562 to 2,271 s each on 16 vCPUs (AMD EPYC, Intel Xeon).", "rev-vdW-DF2 single point on a slab in VASP, with Bader's charges by critic2, 3 runs (54 atoms): 651 to 4,446 s each on 16 vCPUs (AMD EPYC).", "RPBE, BEEF-vdW and r²SCAN+rVV10 single points on a slab in VASP, 3 runs (54 atoms): 2,292 to 4,292 s each on 16 vCPUs (AMD EPYC).", "rev-vdW-DF2 test for spin in VASP, 3 runs (54 atoms): 1,442 to 2,515 s each on 16 vCPUs (AMD EPYC, Intel Xeon)."]}